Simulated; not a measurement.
{"material": "amorphous SiO₂/largely crystalline HfO₂ with an oxide layer of 75% Dy and 25% Ce", "family": "dipole layers between amorphous silica and largely crystalline hafnia", "design": {"dopant": "Ce", "codopant": "Dy", "share": 75}, "added_cations_1e14_per_cm2": {"Ce": 1.81, "Dy": 5.44}, "method": "Learned potentials made this structure. NEP89 quenched the two films, and PET-MAD relaxed them, and then, with every mass set to 25 u, melted the middle of the stack at 5000 K, held it at 3200 K for 4.5 ps, cooled it to 1400 K in 9 ps and then to 100 K, and relaxed it. r²SCAN in our DFT code at 500 eV (PAW, Γ point, dipole correction) then relaxed it for up to 12 steps, towards 0.12 eV/Å. Atoms tagged 0 stayed where the potentials put them, and those tagged 2 moved as one body. The undoped stacks' and crystalline oxides' values were calculated beforehand in our DFT code, with the same PAW files. A threshold shift is the vacuum step of a blank, which is the same stack with a layer of HfO₂, less this stack's. The learned potential is poor for open 4f shells, so it melted Y in place of Dy, and only the DFT relaxation tells the two apart. There Dy is trivalent, with its 4f electrons held in the core, so their levels are left out of the gap.", "check_against_measurements": "This method missed its check: for six elements, differences between mean shifts were 0.32 V off, where 0.25 was allowed and predicting no change gives 0.44. That supports a large change's direction, and not its size. The other quantities are unchecked. No measured shift was compared for Ce. Measured with Dy alone, in other stacks: about −0.25 V from a 1 nm cap, of which an unknown share reached the interface (Van Elshocht et al., Journal of Vacuum Science and Technology B 27, 209, 2009).", "limits": "There is no silicon channel, gate metal or fixed charge, and the layer was put at the interface by hand. The potentials have no explicit long-range electrostatics. PET-MAD's energies favour large dipoles more than r²SCAN's do, so it probably exaggerates differences between layers. The slab's free faces can set its gap. The melt's height is fixed by an assumed volume for each oxide, which the added thickness mostly repeats.", "note": "This is one small glass. Its step scatters from glass to glass by 0.6 to 1.2 V, depending on the layer, so only the mean of many is a prediction. A state's shares are as our DFT code divides it among the atoms, and another division would give other shares.", "caution": "Some of these results are doubtful; see the notes after them.", "zero_of_the_shifts": "The blank only adds HfO₂ to HfO₂, which should shift nothing, yet its vacuum step lies 0.26 ± 0.05 V from that of the stack with no layer, for an unknown cause. So the zero of these shifts is unsure by about that much, and those from the blank were mostly more negative than the measured ones.", "threshold_shift_of_all_cells_V": {"mean": -0.515, "standard_error": 0.065, "cells": 123, "mean_from_the_stack_with_no_layer": -0.246}, "r2SCAN": {"vacuum_step_hafnia_less_silica_eV": -0.666, "slab_gap_eV": 1.421, "highest_filled_state_shares": {"O": 0.93, "Si": 0.0, "Hf": 0.04, "Dy": 0.01, "Ce": 0.02}, "lowest_empty_state_shares": {"O": 0.04, "Si": 0.0, "Hf": 0.0, "Dy": 0.0, "Ce": 0.96}, "threshold_shift_V": -1.188, "largest_force_left_eV_per_angstrom": 1.193, "dopants": {"Ce": {"effective_coordination_number": 3.6, "oxygen_bond_angstrom": 2.147, "share_of_its_oxygens_on_Si": 0.38, "share_of_its_oxygens_on_Hf": 0.38}, "Dy": {"effective_coordination_number": 5.3, "oxygen_bond_angstrom": 2.243, "share_of_its_oxygens_on_Si": 0.44, "share_of_its_oxygens_on_Hf": 0.44}}, "Si_O_Si_bridges": 42, "oxygens_on_one_Si": 11, "O_O_bonds": 0}, "structure_from_the_learned_potentials": {"cell_angstrom": [10.5, 10.5, 29.0], "elements": "O O O O O O O O O O Si O O Si O Si O Si Si Si O O Si O Si Si O O O O O O O O O Si Si Si Si O O O O Si Si Si Si O O O O O O Si O Si Si Si O Si Si O O O Si O O O O O O O Hf O O Hf O O O Hf Hf O Hf O Hf Hf Hf Hf O Hf O O Hf O O O Hf Hf Hf O O O O O O O O O O O O Hf Hf O Hf Hf O O O Hf O O Hf O O O O O Hf O O O O O O Hf O O Hf O O O O Hf O O O Dy O O O O O O O Dy Dy Dy Ce Dy Dy O O O Ce", "tags": "000000101001100110010111001110000001011111110011010100101011101010111111111211222211112211212122112222211112221211221211111121212122122122112222111111111111111111111", "positions_angstrom": [[5.554, 1.892, 6.117], [6.562, 4.452, 5.609], [10.26, 9.547, 7.555], [0.335, 1.472, 8.673], [4.855, 10.169, 7.482], [3.696, 0.195, 5.141], [8.074, 2.809, 12.426], [0.95, 10.071, 5.228], [1.936, 9.888, 12.418], [6.982, 8.707, 7.583], [5.445, 3.518, 6.411], [3.479, 8.027, 13.341], [3.636, 1.929, 12.147], [2.313, 3.588, 6.045], [0.058, 5.784, 7.82], [3.515, 7.396, 9.541], [3.947, 3.698, 10.29], [0.138, 5.9, 6.206], [1.889, 1.726, 8.277], [3.292, 9.078, 12.152], [4.656, 7.613, 8.387], [2.128, 7.03, 8.82], [10.06, 1.159, 16.411], [7.7, 3.75, 9.84], [2.177, 0.62, 5.601], [10.296, 10.442, 8.883], [6.106, 4.569, 11.866], [9.742, 10.17, 12.196], [5.348, 1.347, 10.345], [8.821, 9.131, 5.524], [3.919, 3.954, 5.954], [5.776, 3.847, 8.001], [0.394, 7.495, 5.856], [2.238, 0.575, 7.21], [6.264, 9.827, 5.341], [5.738, 10.439, 11.009], [7.304, 8.705, 5.969], [3.922, 2.114, 10.62], [0.866, 6.058, 9.213], [8.491, 8.041, 11.244], [8.844, 10.226, 9.624], [6.366, 5.95, 9.773], [10.067, 6.848, 13.101], [2.938, 4.765, 10.96], [7.601, 5.665, 6.051], [6.919, 4.729, 8.805], [8.6, 9.644, 11.137], [3.271, 8.576, 10.591], [7.612, 5.646, 7.674], [3.973, 6.132, 10.612], [9.173, 5.46, 5.605], [10.056, 10.02, 16.314], [2.057, 3.175, 7.593], [10.387, 9.056, 6.012], [0.787, 10.087, 10.158], [5.102, 0.3, 5.997], [5.709, 6.037, 11.262], [5.566, 8.991, 8.347], [1.633, 4.845, 9.987], [0.747, 0.228, 11.696], [7.604, 4.001, 11.472], [7.103, 7.134, 5.514], [5.884, 7.223, 12.258], [1.957, 2.213, 5.179], [9.414, 6.734, 11.634], [1.336, 4.87, 5.695], [5.867, 9.335, 9.861], [8.641, 5.274, 11.752], [4.738, 9.913, 12.187], [10.389, 6.687, 10.32], [2.84, 1.516, 9.556], [7.244, 10.47, 11.636], [4.367, 0.792, 15.971], [1.295, 7.822, 15.65], [8.251, 7.003, 20.084], [1.305, 7.16, 22.326], [9.493, 1.46, 17.966], [10.223, 4.189, 18.502], [8.305, 5.795, 23.802], [10.055, 4.495, 23.431], [4.807, 1.911, 22.33], [4.807, 5.792, 23.799], [9.912, 5.781, 19.73], [8.41, 1.753, 20.255], [1.277, 4.036, 17.049], [2.937, 0.26, 19.739], [6.553, 9.744, 23.428], [6.558, 4.499, 23.429], [7.565, 4.521, 14.63], [10.11, 0.443, 19.71], [6.554, 8.271, 22.037], [9.092, 1.808, 15.237], [1.304, 1.909, 22.331], [4.844, 6.587, 15.247], [1.304, 8.6, 23.852], [8.303, 0.542, 23.806], [6.603, 0.436, 19.677], [4.95, 8.555, 18.167], [10.053, 9.746, 23.43], [3.056, 3.021, 22.045], [10.055, 3.021, 22.043], [8.302, 8.601, 23.849], [4.808, 3.352, 23.856], [6.553, 2.089, 18.528], [3.509, 0.957, 17.985], [4.835, 6.91, 20.213], [2.666, 3.847, 18.592], [4.802, 0.542, 23.801], [10.055, 8.271, 22.039], [3.055, 8.272, 22.039], [4.641, 1.711, 20.222], [8.304, 7.159, 22.324], [3.136, 5.853, 19.475], [8.263, 4.468, 20.2], [4.804, 7.16, 22.325], [3.056, 4.495, 23.432], [4.788, 2.72, 16.503], [1.306, 5.791, 23.8], [1.167, 9.711, 19.021], [6.566, 5.699, 19.69], [10.1, 7.202, 18.211], [8.068, 7.398, 15.995], [1.326, 7.946, 17.634], [2.305, 4.32, 15.241], [8.306, 3.352, 23.856], [1.333, 1.523, 20.233], [10.052, 5.743, 21.844], [2.915, 0.972, 14.818], [8.305, 1.909, 22.331], [6.568, 9.816, 17.992], [1.304, 3.349, 23.859], [3.048, 0.494, 21.845], [6.307, 7.065, 18.079], [3.055, 5.744, 21.845], [10.051, 0.493, 21.846], [4.49, 2.824, 18.44], [4.805, 8.6, 23.852], [6.552, 0.494, 21.845], [8.339, 3.145, 18.706], [8.477, 9.792, 19.707], [1.302, 0.541, 23.804], [6.557, 5.744, 21.842], [6.558, 3.022, 22.042], [3.054, 9.747, 23.43], [0.875, 2.127, 16.395], [4.896, 4.593, 19.376], [1.304, 6.484, 20.187], [6.681, 5.736, 16.15], [2.043, 5.997, 17.482], [7.824, 9.27, 13.995], [7.235, 4.649, 17.931], [4.773, 9.736, 19.809], [0.792, 1.741, 12.201], [2.639, 4.738, 12.515], [4.485, 9.194, 16.334], [8.205, 8.326, 18.063], [9.588, 8.314, 14.766], [2.31, 2.571, 13.616], [9.385, 4.138, 14.144], [7.681, 0.906, 13.798], [5.69, 8.599, 14.196], [5.814, 0.414, 14.635], [3.106, 7.843, 18.606], [10.21, 4.773, 15.83], [2.801, 6.348, 14.788]]}, "structure_after_r2SCAN": {"cell_angstrom": [10.5, 10.5, 29.0], "elements": "O O O O O O O O O O Si O O Si O Si O Si Si Si O O Si O Si Si O O O O O O O O O Si Si Si Si O O O O Si Si Si Si O O O O O O Si O Si Si Si O Si Si O O O Si O O O O O O O Hf O O Hf O O O Hf Hf O Hf O Hf Hf Hf Hf O Hf O O Hf O O O Hf Hf Hf O O O O O O O O O O O O Hf Hf O Hf Hf O O O Hf O O Hf O O O O O Hf O O O O O O Hf O O Hf O O O O Hf O O O Dy O O O O O O O Dy Dy Dy Ce Dy Dy O O O Ce", "tags": "000000101001100110010111001110000001011111110011010100101011101010111111111211222211112211212122112222211112221211221211111121212122122122112222111111111111111111111", "positions_angstrom": [[5.554, 1.892, 6.117], [6.562, 4.452, 5.609], [10.26, 9.547, 7.555], [0.335, 1.472, 8.673], [4.855, 10.169, 7.482], [3.696, 0.195, 5.141], [8.154, 2.832, 12.366], [0.95, 10.071, 5.228], [1.894, 9.801, 12.395], [6.982, 8.707, 7.583], [5.445, 3.518, 6.411], [3.476, 7.901, 13.207], [3.616, 1.903, 12.126], [2.313, 3.588, 6.045], [0.058, 5.784, 7.82], [3.518, 7.391, 9.527], [3.904, 3.708, 10.307], [0.138, 5.9, 6.206], [1.889, 1.726, 8.277], [3.292, 9.056, 12.124], [4.656, 7.613, 8.387], [2.171, 6.979, 8.768], [9.984, 1.344, 15.868], [7.681, 3.699, 9.789], [2.177, 0.62, 5.601], [10.296, 10.442, 8.883], [6.109, 4.531, 11.819], [9.696, 10.201, 12.123], [5.35, 1.388, 10.328], [8.821, 9.131, 5.524], [3.919, 3.954, 5.954], [5.776, 3.847, 8.001], [0.394, 7.495, 5.856], [2.238, 0.575, 7.21], [6.264, 9.827, 5.341], [5.709, 10.473, 11.004], [7.304, 8.705, 5.969], [3.914, 2.12, 10.61], [0.89, 6.059, 9.175], [8.459, 8.038, 11.079], [8.834, 10.253, 9.59], [6.338, 5.934, 9.736], [10.155, 6.816, 12.876], [2.884, 4.766, 10.965], [7.601, 5.665, 6.051], [6.919, 4.729, 8.805], [8.543, 9.644, 11.084], [3.256, 8.582, 10.548], [7.612, 5.646, 7.674], [3.948, 6.116, 10.606], [9.173, 5.46, 5.605], [9.708, 10.415, 15.16], [2.057, 3.175, 7.593], [10.387, 9.056, 6.012], [0.79, 10.101, 10.152], [5.102, 0.3, 5.997], [5.679, 5.99, 11.205], [5.566, 8.991, 8.347], [1.575, 4.834, 10.003], [0.736, 0.201, 11.706], [7.618, 3.99, 11.408], [7.103, 7.134, 5.514], [5.904, 7.188, 12.158], [1.957, 2.213, 5.179], [9.4, 6.758, 11.462], [1.336, 4.87, 5.695], [5.855, 9.37, 9.853], [8.656, 5.287, 11.534], [4.714, 9.912, 12.161], [10.412, 6.783, 10.201], [2.839, 1.515, 9.551], [7.228, 10.529, 11.582], [4.516, 0.298, 15.819], [1.244, 7.804, 15.541], [8.241, 6.634, 19.71], [1.32, 6.786, 21.913], [9.672, 1.257, 17.5], [10.212, 3.971, 17.918], [8.319, 5.42, 23.389], [10.07, 4.121, 23.018], [4.822, 1.537, 21.916], [4.822, 5.417, 23.385], [9.888, 5.426, 19.306], [8.418, 1.483, 19.796], [1.43, 3.961, 16.665], [2.865, -0.427, 19.364], [6.568, 9.369, 23.015], [6.572, 4.124, 23.016], [8.025, 5.048, 14.196], [10.076, 0.216, 19.305], [6.568, 7.897, 21.623], [8.812, 2.357, 15.224], [1.319, 1.535, 21.917], [4.876, 6.266, 14.893], [1.318, 8.226, 23.438], [8.318, 0.168, 23.392], [6.564, 0.155, 19.303], [4.934, 8.16, 17.955], [10.068, 9.371, 23.016], [3.071, 2.646, 21.631], [10.07, 2.647, 21.63], [8.317, 8.226, 23.435], [4.823, 2.977, 23.442], [6.56, 1.761, 18.06], [3.48, 0.498, 17.752], [4.802, 6.571, 19.746], [2.618, 3.55, 18.311], [4.816, 0.168, 23.388], [10.07, 7.896, 21.626], [3.07, 7.898, 21.626], [4.806, 1.365, 19.86], [8.319, 6.785, 21.91], [3.159, 5.44, 19.206], [8.284, 4.101, 19.705], [4.819, 6.785, 21.911], [3.071, 4.121, 23.018], [4.674, 2.289, 16.244], [1.32, 5.416, 23.386], [0.868, 9.4, 18.477], [6.57, 5.282, 19.278], [10.023, 6.808, 17.778], [7.836, 7.415, 15.679], [1.306, 7.625, 17.469], [2.777, 4.11, 15.164], [8.32, 2.978, 23.442], [1.383, 1.056, 19.833], [10.067, 5.368, 21.43], [3.111, 0.476, 14.615], [8.32, 1.534, 21.917], [6.476, 9.467, 17.639], [1.319, 2.975, 23.445], [3.062, 0.119, 21.431], [6.32, 6.69, 17.765], [3.07, 5.37, 21.431], [10.065, 0.119, 21.432], [4.41, 2.419, 18.166], [4.819, 8.225, 23.439], [6.567, 0.119, 21.431], [8.314, 2.806, 18.177], [8.454, 9.526, 19.299], [1.317, 0.166, 23.39], [6.571, 5.369, 21.428], [6.572, 2.648, 21.628], [3.068, 9.372, 23.016], [0.893, 2.169, 15.67], [4.891, 4.184, 19.107], [1.29, 6.182, 19.736], [6.693, 5.55, 15.772], [2.407, 5.864, 17.253], [7.922, 8.955, 13.541], [7.172, 4.31, 17.482], [4.868, 9.397, 19.569], [0.818, 1.688, 12.316], [2.568, 4.773, 12.517], [4.454, 8.698, 16.101], [8.142, 7.977, 17.826], [9.597, 8.117, 14.537], [2.456, 2.263, 13.806], [9.665, 4.148, 13.722], [7.99, 0.61, 13.796], [5.895, 8.329, 14.087], [6.105, 0.066, 14.639], [2.975, 8.072, 18.602], [10.882, 4.989, 15.185], [2.815, 6.188, 14.523]]}, "notes_on_the_results": {"known_limit": "Where our DFT code holds a lanthanide's 4f shell in the core, it uses pslibrary's PAW files with an added f projector. That projector was set by agreement with VASP, so a repeat in VASP isn't wholly independent. "}, "run_times": ["melt and quench of 2 cells with the learned potential PET-MAD, 64 runs (165 atoms): 2,135 to 6,013 s each on 4 vCPUs (AMD EPYC, Intel Xeon).", "r²SCAN relaxation in our DFT code, 128 runs (165 atoms): 300 to 4,334 s each on 16 vCPUs (AMD EPYC, Intel Xeon).", "HSE06 single point in our DFT code, 4 runs (165 atoms): 596 to 1,143 s each on 16 vCPUs (AMD EPYC, Intel Xeon)."]}